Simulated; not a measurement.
{"formula": "Na3OsN3", "space_group": "Cmcm", "property": "electric field gradients and quadrupole couplings", "method": {"name": "r²SCAN", "program": "dft", "known_error": "These runs use's own PAW data, which differ from the ground state's."}, "notes": ["The gradients are for atoms at rest. Vzz is the tensor's principal value of largest size. A coupling is the size of eQVzz/h, for the isotope's tabulated quadrupole moment Q (Stone, IAEA, INDC(NDS)-0833, 2021). A site's number counts its element's sites in the structure's order.", "Spin–orbit coupling is left out, which can move the gradients at and beside Os. In our tests it moved some heavy elements' by next to nothing, and Bi's in Bi₂Se₃ by over half.", "We haven't compared a gradient at Os with measurement, so the known error doesn't cover it.", "The remaining notes are on the crystal's structure and ground state.", "One of its competing phases is an azide, and r²SCAN makes azides too stable beside N₂. So an azide can seem stable though the real one would release energy by giving off N₂.", "The gap in r²SCAN is typically 20 to 30% too narrow, by our tests."], "caution": "Some of these results are doubtful; see the notes after them.", "structure": {"cell": {"a": 8.359, "b": 10.524, "c": 5.069}, "sites": [["Na", "4c", 0, 0.1029, 0.25], ["Na", "8g", 0.2083, 0.3904, 0.25], ["Os", "4c", 0, 0.7015, 0.25], ["N", "4c", 0, 0.8688, 0.25], ["N", "8g", 0.184, 0.6214, 0.25]], "relaxed_in": "r²SCAN", "starting_structure": "a guess, made by putting other elements into another crystal's structure, and relaxing or resizing it with learned potentials"}, "values": {"sites": {"Na1": {"Vzz_1e21_V_per_m2": -0.051, "asymmetry": 0.54, "isotope": "23Na", "quadrupole_coupling_size_MHz": 0.127, "highest_NQR_line_MHz": 0.067}, "Na2": {"Vzz_1e21_V_per_m2": -0.36, "asymmetry": 0.89, "isotope": "23Na", "quadrupole_coupling_size_MHz": 0.896, "highest_NQR_line_MHz": 0.504}, "Os": {"Vzz_1e21_V_per_m2": 64.2, "asymmetry": 0.15, "Vzz_axis": "along c", "isotope": "189Os", "quadrupole_coupling_size_MHz": 1335, "highest_NQR_line_MHz": 670}, "N1": {"Vzz_1e21_V_per_m2": 9.06, "asymmetry": 0.13, "isotope": "14N", "quadrupole_coupling_size_MHz": 4.48, "highest_NQR_line_MHz": 3.5}, "N2": {"Vzz_1e21_V_per_m2": 9.16, "asymmetry": 0.1, "isotope": "14N", "quadrupole_coupling_size_MHz": 4.53, "highest_NQR_line_MHz": 3.51}}}, "ground_state": {"method": "r²SCAN", "program": "dft", "energy_above_hull_meV_per_atom": 0, "magnetic_order": "none"}, "notes_on_the_results": {"notes": ["By Löwdin's projections in the DFT code, Os's d orbitals hold 6.15 electrons, and dxy + dx²−y² − (dxz + dyz)/2 − dz² is −0.51, with z along the axis of Vzz. These counts move charge from anions to cations, so they compare only between sites with like neighbours, and to about 0.03 electron. A positive imbalance makes Vzz more positive, but uneven p orbitals, which aren't counted, often outweigh it.", "Where the asymmetry is near 1, Vzz's sign and axis say little."]}, "run_times": {"this_property": ["r²SCAN single point with electric field gradients (14 atoms, 192 k-points): 23 s on 4 vCPUs (Intel Xeon).", "r²SCAN single point (14 atoms, 192 k-points): 22 s on 4 vCPUs (Intel Xeon).", "Together these used 3.0 vCPU-minutes."]}}